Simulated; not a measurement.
{"formula": "CaTi2Pd9", "space_group": "P4/mmm", "property": "plasma frequency and Fermi velocity", "method": {"name": "r²SCAN", "program": "The DFT code and BoltzTraP2 26.3.1", "known_error": "In our tests on 28 metals, its plasma frequencies missed the measured ones by 13% in the median and were mostly too high, most of all in the magnets Fe and FeSn, at 1.7 and 2.6 times the measured."}, "notes": ["BoltzTraP2 interpolated the bands from 13311 irreducible k-points. The sums over the Fermi surface are at 300 K, without spin–orbit coupling. The plasma frequency is Drude's, unscreened. All electrons are taken to have one mean free path λ, which isn't calculated. Correlations that make electrons heavier are left out."], "values": {"plasma_frequency_eV": 3.08, "rms_fermi_velocity_1e5_m_per_s": 3.38, "resistivity_times_mean_free_path_1e-16_ohm_m2": 21.0, "lowest_plasma_frequency_eV": 2.83, "highest_plasma_frequency_eV": 3.2, "resistivity_times_mean_free_path_along_best_axis_1e-16_ohm_m2": 19.6, "resistivity_times_mean_free_path_along_worst_axis_1e-16_ohm_m2": 24.4}, "structure": {"cell": {"a": 3.952, "c": 11.917}, "sites": [["Ca", "1a", 0, 0, 0], ["Ti", "2g", 0, 0, 0.3342], ["Pd", "1c", 0.5, 0.5, 0], ["Pd", "2e", 0, 0.5, 0.5], ["Pd", "2h", 0.5, 0.5, 0.341], ["Pd", "4i", 0, 0.5, 0.1833]], "relaxed_in": "r²SCAN", "starting_structure": "a calculated one from the Alexandria database"}, "ground_state": {"method": "r²SCAN", "program": "dft", "energy_above_hull_meV_per_atom": 5, "magnetic_order": "none"}, "notes_on_the_results": {"notes": ["The plasma frequency is 3.20 eV in the ab plane and 2.83 along c, with a root mean square of 3.08. On their own k-mesh, these sums have 0.49 states per eV and atom at the Fermi level.", "The resistivity times λ is 19.6 × 10⁻¹⁶ Ω m² in the ab plane and 24.4 along c, with a harmonic mean of 21.0."]}, "run_times": {"this_property": ["r²SCAN single point with band energies (12 atoms, 256 k-points, bands at 56 k-points): 29 s on 4 vCPUs (AMD EPYC).", "r²SCAN single point with band energies, 35 runs (12 atoms, 256 k-points): from 12 s (bands at 126 k-points) to 31 s (bands at 783 k-points) on 16 vCPUs (AMD EPYC), summing to 14 min.", "BoltzTraP2, band interpolation and Boltzmann transport, 5 runs (12 atoms, 8 bands): from 4 s (56 irreducible k-points) to 29 s (1,800 irreducible k-points) on 4 vCPUs (AMD EPYC), summing to 57 s.", "BoltzTraP2, band interpolation and Boltzmann transport, 2 runs (12 atoms, 8 bands): 2.3 min (4,800 irreducible k-points) and 15 min (13,311 irreducible k-points) on 32 vCPUs (AMD EPYC).", "Together these used 13 vCPU-hours."]}}